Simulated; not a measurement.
{"formula": "Co", "space_group": "P6_3/mmc", "property": "sound speeds, the Debye temperature, and rough estimates of the thermal conductivity", "method": {"name": "Christoffel's equation for sound, starting from the crystal as relaxed in r²SCAN+D3", "program": "dft", "in_general": "The elastic constants, from strained cells in the ground state's own method, give the speeds and the Debye temperature. Cahill's model gives the conductivity of a glass, and Slack's formula a rough one for the crystal, with no scattering calculated and the anharmonicity guessed from Poisson's ratio. In our test on 51 measured crystals, with r²SCAN's elastic constants, Slack's was typically off by a factor of 2.6, either way. The ground state's own program gives the stresses. Our own scripts fit the elastic constants to them, and apply the published formulas."}, "caution": "Some of these results are doubtful; see the notes after them.", "structure": {"cell": {"a": 2.461, "c": 3.998}, "sites": [["Co", "2c", "1/3", "2/3", 0.25]], "relaxed_in": "r²SCAN+D3", "starting_structure": "a measured one from the Crystallography Open Database"}, "values": {"longitudinal_sound_speed_of_a_polycrystal_in_km/s": null, "shear_sound_speed_of_a_polycrystal_in_km/s": null, "Debye_mean_of_the_sound_speeds_in_km/s": null, "highest_sound_speed_in_any_direction_in_km/s": null, "lowest_sound_speed_in_any_direction_in_km/s": null, "acoustic_impedance_of_a_polycrystal_in_MRayl": null, "Debye_temperature_from_the_elastic_constants_in_K": null, "least_lattice_thermal_conductivity_at_300_K_by_Cahill's_model_in_W/(m_K)": null, "lattice_thermal_conductivity_at_300_K_by_Slack's_formula_in_W/(m_K)": null}, "notes_on_the_results": {"notes": ["Sound, from the elastic constants by the DFT code's r²SCAN+D3: not settled. A strained cell lies 2.2 meV per atom lower than it would if its stress were linear in the strain, so the stresses give no reliable elastic constants. That can happen where a strain lets an open shell's orbitals or spins settle into another state, or where the crystal is near an instability."]}, "run_times": {"this_calculation": ["r²SCAN+D3 relaxation in a fixed cell for the elastic constants, 5 runs (2 atoms, 22,869 k-points, spin-polarised): from 16 s (1 step) to 9.1 min (9 steps) on 16 vCPUs, summing to 17 min."]}}